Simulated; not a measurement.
{"formula": "HgZn2Te3", "space_group": "Cc", "property": "point defect", "of": {"defect": "Li on Zn's site", "site": ["Zn", "4a", 0.0021, 0.2538, 0.5027]}, "method": {"name": "r²SCAN+rVV10 supercell at one k-point, searched from several starting structures in PBEsol, corrected for its size, and set against HSE06's band edges", "program": "VASP 6.6.1, with our DFT code for the band edges and the permittivity, and pydefect 0.10.1 for the correction", "known_error": "Twenty-four acceptors' levels were 0.26 eV from measured ones on average, and mostly too deep; formation energies were 0.5 eV off for Schottky and Frenkel pairs, nearly all in halides, and a like calculation of neutral oxygen vacancies was 0.8 eV off."}, "notes": ["Only the nearest neighbours are listed, so longer bonds may be left out.", "The remaining notes are on the crystal's structure and ground state.", "Without spin–orbit coupling, a narrow gap in r²SCAN+rVV10 of a compound of Sb, Te, Hg or Tl can be too wide as well as too narrow.", "With spin–orbit coupling a gap in r²SCAN+rVV10 is usually too narrow, so it needn't be nearer the real one than the gap without."], "caution": "Some of these results are doubtful; see the notes after them.", "structure": {"cell": {"a": 7.609, "b": 13.22, "c": 7.603, "beta": 109.23}, "sites": [["Hg", "4a", 0, 0.0868, 0], ["Zn", "4a", 0.0021, 0.2538, 0.5027], ["Zn", "4a", 0.0018, 0.417, 0.0013], ["Te", "4a", 0.1088, 0.418, 0.3689], ["Te", "4a", 0.1344, 0.2604, 0.871], ["Te", "4a", 0.1372, 0.0925, 0.3911]], "relaxed_in": "r²SCAN+rVV10", "starting_structure": "a calculated one from the Alexandria database"}, "values": {"host_band_gap_eV": 1.44, "stable_charges": [0, -1], "transition_levels": [{"charges": "0/-1", "above_valence_band_eV": 0.03, "below_conduction_band_eV": 1.41, "kind": "shallow acceptor"}], "formation_energy_with_fermi_level_at_valence_band_top_eV": {"0": 0.72, "-1": 0.75}, "formation_energy_with_fermi_level_in_mid_gap_eV": 0.03, "growth_for_these_energies": {"favours_the_defect": "most", "chemical_potentials_from_elements_at_0_K_eV": {"Li": -1.77, "Zn": -1.07}, "in_equilibrium_with": ["elemental Te", "solid ZnTe from the Materials Project", "solid Li₂Te from the Materials Project"]}}, "ground_state": {"method": "r²SCAN+rVV10", "program": "our DFT code", "energy_above_hull_meV_per_atom": 4, "magnetic_order": "none"}, "notes_on_the_results": {"notes": ["Charges from +1 to −1 were calculated, in a supercell of 48 atoms whose images lie 11.6 Å apart. There, at one mean-value k-point, away from Γ, VASP relaxed nine defect structures with PBEsol, and then, with r²SCAN+rVV10, the best at each charge that the defect held. A relaxation stops, often at its first step in the second functional, once it is predicted to gain under 4 meV more in the first or 8 meV in the second, and that gain is counted. One that runs out of steps may have up to 50 meV left. The size correction (after Kumagai and Oba) uses a static permittivity of 13.3 to 13.6 by axis. Of two sites it is on the one that is lowest at a charge of −1, by 0.04 eV in PBEsol. Its other charges were started only there, and on another site its levels may differ.", "Aligned by the mean electrostatic potential, HSE06's valence-band top lies 0.23 eV below r²SCAN+rVV10's, and its conduction-band bottom 0.24 eV above r²SCAN+rVV10's, whose gap is 0.97 eV with the supercell's settings. These values leave out spin–orbit coupling, which narrows the ground state's gap by 0.26 eV. Unless it is said below, a deep level stays put while those edges move, so its depth changes by that edge's shift.", "The level (0/−1) is shallow: no deeper state of its hole was found by a search that began in PBEsol, and a hydrogen-like model with a calculated band mass of 0.38 free-electron masses binds it by roughly 0.029 eV.", "At a charge of −1, it has 4 Te at 2.66 Å, where Zn had 4 Te at 2.64 Å.", "These energies put the crystal 4 meV per atom above its competing phases of other formulas, which is within the functional's error, so it is taken as level with them, which narrows the chemical potentials' range or fixes them.", "With the Fermi level less than 0.69 eV below the conduction-band bottom its energy is below zero, so it would form until it had pushed the Fermi level back."]}, "run_times": {"this_property": ["Our DFT code, r²SCAN single point, 2 runs (12 atoms): 9 s (3×3×3 k-mesh) and 48 s (5×5×5 k-mesh) on 4 vCPUs.", "Our DFT code, r²SCAN single point with band energies (12 atoms, 4×4×4 k-mesh, bands at 94 k-points): 43 s on 4 vCPUs (Intel Xeon 6975P-C).", "Our DFT code, r²SCAN single point with band energies (12 atoms, 4×4×4 k-mesh, bands at 5 k-points): 3 s on one H100 GPU.", "Our DFT code, HSE06 single point (12 atoms, 36 k-points): 3.5 min on 16 vCPUs (Intel Xeon).", "Our DFT code, r²SCAN single point with band energies (12 atoms, 4×4×4 k-mesh, bands at 4 k-points): 14 s on 4 vCPUs (AMD EPYC 9R45).", "Our DFT code, r²SCAN DFPT Γ-point phonons, permittivity and Born charges with their ground state (12 atoms, 4×4×4 k-mesh, further k-points of its own for the field's response): 18 min on 4 vCPUs (Intel Xeon 6975P-C).", "pydefect, finite-size charge corrections, 8 runs: 2 to 3 s each on 4 vCPUs (AMD EPYC), summing to 18 s.", "Its runs, timed or not, include those on the perfect crystal, and any on an element, but not those behind its hull of competing phases."]}}